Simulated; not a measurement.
{"formula": "BaCa2MgTe4", "space_group": "Cmcm", "property": "electric field gradients and quadrupole couplings", "method": {"name": "r²SCAN+rVV10", "program": "dft", "known_error": "In our tests on 74 crystals, 83 quadrupole couplings of various elements lay typically 10% from the measured ones, and within 25% four times in five, though small ones can be far off."}, "notes": ["The gradients are for atoms at rest. Vzz is the tensor's principal value of largest size. A coupling is the size of eQVzz/h, for the isotope's tabulated quadrupole moment Q (Stone, IAEA, INDC(NDS)-0833, 2021). A site's number counts its element's sites in the structure's order.", "Spin–orbit coupling is left out, which can move the gradients at and beside Te. In our tests it moved some heavy elements' by next to nothing, and Bi's in Bi₂Se₃ by over half.", "The remaining notes are on the crystal's structure and ground state.", "The gap in r²SCAN+rVV10 is typically 20 to 30% too narrow, by our tests.", "With spin–orbit coupling a gap in r²SCAN+rVV10 is usually too narrow, so it needn't be nearer the real one than the gap without."], "values": {"sites": {"Ba": {"Vzz_1e21_V_per_m2": -3.98, "asymmetry": 0.22, "isotope": "137Ba", "quadrupole_coupling_size_MHz": 22.7, "highest_NQR_line_MHz": 11.5}, "Ca": {"Vzz_1e21_V_per_m2": 0.95, "asymmetry": 0.22, "isotope": "43Ca", "quadrupole_coupling_size_MHz": 0.937, "highest_NQR_line_MHz": 0.2}, "Mg": {"Vzz_1e21_V_per_m2": 0.158, "asymmetry": 0.14, "Vzz_axis": "along a", "isotope": "25Mg", "quadrupole_coupling_size_MHz": 0.758, "highest_NQR_line_MHz": 0.227}, "Te1": {"Vzz_1e21_V_per_m2": 3.88, "asymmetry": 0.43}, "Te2": {"Vzz_1e21_V_per_m2": 9.7, "asymmetry": 0.77}, "Te3": {"Vzz_1e21_V_per_m2": 7.01, "asymmetry": 0.3}}}, "structure": {"cell": {"a": 4.57, "b": 15.316, "c": 15.656}, "sites": [["Ba", "4c", 0, 0.1226, 0.25], ["Ca", "8f", 0, 0.3723, 0.0535], ["Mg", "4c", 0, 0.8479, 0.25], ["Te", "4a", 0, 0, 0], ["Te", "4c", 0, 0.4501, 0.25], ["Te", "8f", 0, 0.2653, 0.616]], "relaxed_in": "r²SCAN+rVV10", "starting_structure": "a calculated one from the Alexandria database"}, "ground_state": {"method": "r²SCAN+rVV10", "program": "dft", "energy_above_hull_meV_per_atom": 46, "magnetic_order": "none"}, "run_times": {"this_property": ["r²SCAN+rVV10 single point with electric field gradients (16 atoms, 80 k-points): 17 s on 16 vCPUs (AMD EPYC)."]}}